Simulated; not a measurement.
{"material": "amorphous SiO₂/largely crystalline HfO₂ with an oxide layer of 75% Ti and 25% W", "family": "dipole layers between amorphous silica and largely crystalline hafnia", "design": {"dopant": "W", "codopant": "Ti", "share": 75}, "added_cations_1e14_per_cm2": {"Ti": 5.44, "W": 1.81}, "method": "Learned potentials made this structure. NEP89 quenched the two films, and PET-MAD relaxed them, and then, with every mass set to 25 u, melted the middle of the stack at 5000 K, held it at 3200 K for 4.5 ps, cooled it to 1400 K in 9 ps and then to 100 K, and relaxed it. r²SCAN at 500 eV (PAW, Γ point, dipole correction) then relaxed it for up to 12 steps, towards 0.12 eV/Å. Atoms tagged 0 stayed where the potentials put them, and those tagged 2 moved as one body. The undoped stacks' and crystalline oxides' values were calculated beforehand in the DFT code, with the same PAW files. A threshold shift is the vacuum step of a blank, which is the same stack with a layer of HfO₂, less this stack's.", "check_against_measurements": "This method missed its check: for six elements, differences between mean shifts were 0.32 V off, where 0.25 was allowed and predicting no change gives 0.44. That supports a large change's direction, and not its size. The other quantities are unchecked. Measured with Ti alone, in other stacks: about +0.25 V for 1 nm of its oxide (Maeng et al., Applied Physics Letters 96, 082905, 2010). No measured shift was compared for W.", "limits": "There is no silicon channel, gate metal or fixed charge, and the layer was put at the interface by hand. The potentials have no explicit long-range electrostatics. PET-MAD's energies favour large dipoles more than r²SCAN's do, so it probably exaggerates differences between layers. The slab's free faces can set its gap. The melt's height is fixed by an assumed volume for each oxide, which the added thickness mostly repeats.", "note": "This is one small glass. Its step scatters from glass to glass by 0.6 to 1.2 V, depending on the layer, so only the mean of many is a prediction. A state's shares are as the DFT code divides it among the atoms, and another division would give other shares.", "zero_of_the_shifts": "The blank only adds HfO₂ to HfO₂, which should shift nothing, yet its vacuum step lies 0.26 ± 0.05 V from that of the stack with no layer, for an unknown cause. So the zero of these shifts is unsure by about that much, and those from the blank were mostly more negative than the measured ones. This layer's mean shift is negative from the blank and positive from the stack with no layer, so the calculation doesn't show which way it moves a threshold.", "threshold_shift_of_all_cells_V": {"mean": -0.244, "standard_error": 0.078, "cells": 125, "mean_from_the_stack_with_no_layer": 0.011}, "r2SCAN": {"vacuum_step_hafnia_less_silica_eV": 1.514, "slab_gap_eV": 0.275, "highest_filled_state_shares": {"Si": 0.0, "O": 0.96, "Hf": 0.04, "Ti": 0.0, "W": 0.0}, "lowest_empty_state_shares": {"Si": 0.02, "O": 0.21, "Hf": 0.0, "Ti": 0.77, "W": 0.0}, "threshold_shift_V": -3.298, "largest_force_left_eV_per_angstrom": 0.109, "dopants": {"Ti": {"effective_coordination_number": 4.44, "oxygen_bond_angstrom": 1.887, "share_of_its_oxygens_on_Si": 0.52, "share_of_its_oxygens_on_Hf": 0.59}, "W": {"effective_coordination_number": 4.23, "oxygen_bond_angstrom": 1.817, "share_of_its_oxygens_on_Si": 0.11, "share_of_its_oxygens_on_Hf": 0.78}}, "Si_O_Si_bridges": 40, "oxygens_on_one_Si": 17, "O_O_bonds": 0}, "structure_from_the_learned_potentials": {"cell_angstrom": [10.5, 10.5, 30.0], "elements": "Si Si Si O O Si O Si O O O O O Si O Si O Si O O O Si O O Si O O O O O Si Si Si O Si Si O Si O O O O Si O Si O O O O O Si Si O O O Si Si O O O Si O O Si O O O O O O O O O O Hf O Hf Hf Hf O O Hf O O O O O O Hf Hf O Hf Hf O O Hf Hf O O Hf Hf Hf O O O Hf O Hf O Hf Hf O O O O O Hf O O Hf O O O O O O O O O O Hf O O O O O Hf O O Hf O O O Hf Ti O W Ti O Ti O O O O O O O O W O O O O O Ti Ti O O O Ti", "tags": "01111111100001010101110111110010001100111110011111000000000100001001011121112222112112211221212212122121211122121112112211112121121122212122222111111111111111111111111111", "positions_angstrom": [[6.223, 4.49, 6.82], [6.458, 4.066, 9.942], [8.826, 3.196, 11.495], [3.895, 3.457, 12.884], [0.48, 6.898, 13.549], [2.189, 5.763, 10.045], [0.973, 5.159, 9.199], [6.525, 7.506, 15.787], [2.46, 4.562, 11.094], [4.187, 0.811, 6.169], [7.568, 8.087, 6.271], [6.368, 3.982, 8.348], [7.666, 4.291, 6.072], [5.59, 6.425, 13.241], [9.73, 7.758, 7.752], [4.322, 2.832, 14.284], [4.166, 2.169, 8.364], [3.853, 9.87, 11.387], [9.373, 4.705, 8.007], [9.018, 4.776, 11.83], [2.311, 5.978, 15.389], [9.93, 7.944, 12.879], [4.89, 8.663, 6.625], [1.771, 7.15, 10.744], [1.185, 7.123, 15.033], [6.93, 5.61, 10.451], [7.444, 3.003, 10.618], [4.301, 8.568, 10.458], [3.679, 10.112, 8.463], [10.27, 10.38, 7.48], [6.974, 9.592, 9.358], [9.988, 9.17, 8.494], [6.169, 7.696, 7.08], [6.127, 0.39, 8.645], [7.856, 5.87, 11.883], [3.944, 4.388, 11.648], [9.416, 6.224, 5.723], [9.2, 7.764, 6.218], [9.973, 3.079, 10.334], [3.71, 6.125, 9.442], [6.095, 7.442, 11.926], [8.604, 7.251, 12.202], [1.276, 8.678, 10.682], [8.571, 9.499, 9.171], [10.389, 3.931, 9.019], [6.893, 5.387, 13.113], [1.605, 2.302, 17.2], [6.753, 9.692, 10.935], [7.435, 6.168, 15.706], [7.174, 10.475, 13.736], [9.216, 4.729, 6.376], [3.746, 9.859, 6.843], [6.428, 7.874, 8.704], [5.076, 3.48, 6.215], [2.205, 9.547, 6.302], [0.645, 10.102, 6.147], [0.906, 2.618, 6.477], [0.977, 9.071, 9.114], [0.717, 1.18, 5.675], [4.99, 3.844, 10.554], [3.995, 2.358, 6.743], [5.842, 6.102, 6.782], [2.51, 2.918, 6.351], [4.596, 0.791, 9.126], [4.322, 0.77, 10.699], [0.59, 2.769, 8.097], [10.373, 3.712, 5.8], [9.453, 8.954, 14.028], [10.183, 8.895, 5.452], [6.097, 7.81, 14.18], [4.621, 9.745, 12.786], [4.437, 5.926, 12.04], [9.727, 4.566, 22.726], [9.219, 6.608, 18.632], [9.69, 9.904, 20.345], [5.062, 7.276, 16.476], [0.978, 0.431, 23.019], [6.227, 8.34, 24.116], [2.723, 3.093, 24.118], [6.227, 9.813, 22.727], [3.766, 5.482, 18.048], [9.887, 5.032, 19.746], [6.226, 1.841, 22.534], [0.88, 5.498, 20.946], [5.12, 9.576, 18.326], [4.475, 1.796, 24.491], [0.976, 1.801, 24.491], [4.566, 4.93, 20.48], [5.536, 4.271, 18.831], [9.726, 3.095, 24.119], [2.728, 9.816, 22.733], [1.19, 1.815, 19.132], [6.223, 3.092, 24.118], [8.19, 8.742, 19.614], [0.976, 7.049, 24.492], [9.73, 8.344, 24.12], [7.735, 1.717, 14.545], [2.727, 1.844, 22.533], [6.904, 0.761, 18.594], [4.476, 0.429, 23.018], [4.474, 5.678, 23.012], [2.565, 9.418, 20.392], [6.23, 7.09, 22.529], [6.232, 1.175, 16.101], [7.972, 1.797, 24.49], [8.438, 2.11, 17.947], [4.398, 10.34, 20.82], [2.635, 5.266, 19.954], [7.977, 7.046, 24.485], [0.976, 5.683, 23.016], [6.311, 9.934, 20.197], [0.972, 4.243, 24.545], [8.155, 5.656, 20.751], [2.609, 7.978, 17.648], [0.014, 7.144, 16.177], [4.475, 4.238, 24.54], [2.131, 9.61, 16.722], [0.603, 8.454, 19.774], [9.732, 1.846, 22.535], [2.727, 8.342, 24.118], [3.384, 1.506, 14.32], [0.184, 9.306, 17.331], [9.767, 0.809, 18.912], [7.967, 0.306, 20.975], [7.975, 4.239, 24.541], [7.32, 3.444, 18.856], [9.729, 9.816, 22.732], [7.471, 8.672, 16.359], [9.987, 3.249, 18.83], [6.226, 4.563, 22.726], [9.281, 9.385, 15.927], [2.177, 3.35, 19.782], [4.478, 7.044, 24.485], [2.725, 7.093, 22.532], [9.737, 7.095, 22.532], [3.226, 7.509, 20.015], [7.975, 5.678, 23.014], [1.022, 0.34, 20.881], [2.723, 4.566, 22.73], [7.976, 0.428, 23.018], [4.478, 9.486, 24.543], [7.975, 9.488, 24.544], [0.979, 9.492, 24.548], [4.581, 7.506, 18.521], [5.096, 7.015, 10.3], [5.903, 7.97, 20.094], [5.229, 0.811, 17.492], [6.763, 4.511, 15.397], [6.331, 6.168, 18.543], [0.411, 7.398, 18.128], [5.964, 2.9, 14.298], [1.042, 0.469, 15.348], [2.266, 9.748, 11.383], [2.324, 0.092, 18.756], [8.034, 3.287, 15.955], [8.822, 0.837, 16.07], [10.457, 8.775, 11.589], [3.527, 3.57, 15.539], [1.858, 2.056, 15.405], [5.616, 4.396, 16.714], [1.952, 8.536, 15.029], [1.093, 5.776, 18.538], [8.696, 2.335, 12.847], [4.967, 5.569, 14.521], [7.524, 7.0, 19.68], [6.374, 9.28, 12.725], [4.72, 2.322, 18.304], [0.816, 3.087, 14.542], [3.743, 0.343, 16.537], [3.857, 5.429, 16.092]]}, "structure_after_r2SCAN": {"cell_angstrom": [10.5, 10.5, 30.0], "elements": "Si Si Si O O Si O Si O O O O O Si O Si O Si O O O Si O O Si O O O O O Si Si Si O Si Si O Si O O O O Si O Si O O O O O Si Si O O O Si Si O O O Si O O Si O O O O O O O O O O Hf O Hf Hf Hf O O Hf O O O O O O Hf Hf O Hf Hf O O Hf Hf O O Hf Hf Hf O O O Hf O Hf O Hf Hf O O O O O Hf O O Hf O O O O O O O O O O Hf O O O O O Hf O O Hf O O O Hf Ti O W Ti O Ti O O O O O O O O W O O O O O Ti Ti O O O Ti", "tags": "01111111100001010101110111110010001100111110011111000000000100001001011121112222112112211221212212122121211122121112112211112121121122212122222111111111111111111111111111", "positions_angstrom": [[6.223, 4.49, 6.82], [6.455, 4.047, 9.944], [8.813, 3.12, 11.505], [3.898, 3.431, 12.844], [0.462, 6.937, 13.491], [2.173, 5.769, 10.042], [0.964, 5.165, 9.177], [6.4, 7.437, 15.795], [2.433, 4.546, 11.066], [4.187, 0.811, 6.169], [7.568, 8.087, 6.271], [6.368, 3.982, 8.348], [7.666, 4.291, 6.072], [5.542, 6.375, 13.238], [9.73, 7.758, 7.752], [4.29, 2.782, 14.244], [4.166, 2.169, 8.364], [3.814, 9.864, 11.385], [9.373, 4.705, 8.007], [8.998, 4.69, 11.881], [2.202, 5.931, 15.379], [9.862, 7.936, 12.844], [4.89, 8.663, 6.625], [1.733, 7.146, 10.751], [1.143, 7.134, 14.999], [6.95, 5.576, 10.434], [7.428, 2.969, 10.611], [4.26, 8.568, 10.442], [3.679, 10.112, 8.463], [10.27, 10.38, 7.48], [6.974, 9.593, 9.377], [9.988, 9.17, 8.494], [6.169, 7.696, 7.08], [6.127, 0.39, 8.645], [7.857, 5.796, 11.876], [3.917, 4.366, 11.614], [9.416, 6.224, 5.723], [9.2, 7.764, 6.218], [9.951, 3.069, 10.314], [3.678, 6.138, 9.432], [6.034, 7.414, 11.915], [8.586, 7.19, 12.127], [1.238, 8.676, 10.694], [8.571, 9.499, 9.171], [10.389, 3.931, 9.019], [6.85, 5.355, 13.075], [1.511, 2.205, 17.133], [6.724, 9.658, 10.942], [7.326, 6.113, 15.689], [7.058, 10.456, 13.739], [9.216, 4.729, 6.376], [3.746, 9.859, 6.843], [6.428, 7.874, 8.704], [5.076, 3.48, 6.215], [2.205, 9.547, 6.302], [0.645, 10.102, 6.147], [0.906, 2.618, 6.477], [0.977, 9.071, 9.114], [0.717, 1.18, 5.675], [4.971, 3.84, 10.513], [3.995, 2.358, 6.743], [5.842, 6.102, 6.782], [2.51, 2.918, 6.351], [4.596, 0.791, 9.126], [4.298, 0.762, 10.692], [0.59, 2.769, 8.097], [10.373, 3.712, 5.8], [9.285, 8.906, 13.979], [10.183, 8.895, 5.452], [6.028, 7.76, 14.172], [4.566, 9.712, 12.783], [4.403, 5.905, 11.998], [9.624, 4.661, 22.672], [9.152, 6.597, 18.547], [9.591, 9.877, 20.387], [4.922, 7.209, 16.446], [0.875, 0.526, 22.965], [6.124, 8.434, 24.062], [2.62, 3.187, 24.065], [6.124, 9.908, 22.673], [3.655, 5.42, 17.988], [9.816, 5.014, 19.656], [6.123, 1.935, 22.48], [0.769, 5.51, 20.892], [4.942, 9.503, 18.236], [4.372, 1.891, 24.438], [0.874, 1.896, 24.438], [4.46, 4.937, 20.417], [5.453, 4.204, 18.828], [9.624, 3.189, 24.065], [2.625, 9.911, 22.679], [1.08, 1.744, 19.085], [6.121, 3.186, 24.064], [8.123, 8.723, 19.642], [0.874, 7.144, 24.438], [9.627, 8.438, 24.066], [7.712, 1.65, 14.579], [2.624, 1.938, 22.479], [6.788, 0.655, 18.562], [4.373, 0.524, 22.964], [4.371, 5.772, 22.958], [2.512, 9.411, 20.432], [6.127, 7.184, 22.476], [6.15, 1.147, 16.1], [7.87, 1.891, 24.436], [8.349, 2.03, 17.959], [4.322, 10.323, 20.76], [2.508, 5.19, 19.925], [7.875, 7.141, 24.431], [0.873, 5.777, 22.962], [6.247, 9.883, 20.198], [0.87, 4.338, 24.491], [8.086, 5.664, 20.662], [2.317, 7.877, 17.603], [-0.096, 7.23, 16.065], [4.372, 4.332, 24.486], [2.037, 9.614, 16.706], [0.521, 8.421, 19.751], [9.63, 1.94, 22.481], [2.624, 8.436, 24.064], [3.36, 1.462, 14.218], [0.101, 9.344, 17.306], [9.664, 0.758, 18.908], [7.876, 0.329, 20.919], [7.872, 4.333, 24.487], [7.213, 3.344, 18.857], [9.626, 9.91, 22.678], [7.336, 8.595, 16.394], [9.889, 3.206, 18.753], [6.123, 4.658, 22.672], [9.184, 9.213, 15.932], [2.051, 3.297, 19.724], [4.375, 7.139, 24.431], [2.622, 7.188, 22.478], [9.634, 7.19, 22.479], [3.139, 7.523, 19.931], [7.872, 5.773, 22.96], [0.937, 0.347, 20.825], [2.62, 4.66, 22.676], [7.873, 0.522, 22.965], [4.376, 9.581, 24.489], [7.872, 9.582, 24.49], [0.876, 9.586, 24.495], [4.535, 7.431, 18.53], [5.075, 7.024, 10.308], [5.856, 7.925, 19.985], [5.116, 0.755, 17.473], [6.696, 4.433, 15.415], [6.241, 6.078, 18.479], [0.504, 7.438, 18.134], [5.93, 2.859, 14.275], [1.026, 0.385, 15.242], [2.227, 9.746, 11.386], [2.248, 0.011, 18.726], [7.983, 3.218, 15.954], [8.749, 0.706, 16.036], [10.395, 8.787, 11.561], [3.474, 3.51, 15.489], [1.833, 1.97, 15.346], [5.532, 4.314, 16.695], [1.99, 8.498, 15.009], [0.993, 5.701, 18.49], [8.68, 2.226, 12.824], [4.891, 5.515, 14.48], [7.519, 6.949, 19.531], [6.311, 9.242, 12.754], [4.634, 2.262, 18.311], [0.792, 3.002, 14.479], [3.603, 0.414, 16.487], [3.754, 5.366, 16.077]]}, "run_times": ["melt and quench of 2 cells with the learned potential PET-MAD, 64 runs (170 atoms): 3,708 to 6,446 s each on 4 vCPUs (AMD EPYC).", "r²SCAN relaxation, 128 runs (170 atoms): 111 to 1,023 s each on 16 vCPUs (AMD EPYC, Intel Xeon).", "HSE06 single point, 4 runs (170 atoms): 633 to 946 s each on 16 vCPUs (AMD EPYC, Intel Xeon)."]}